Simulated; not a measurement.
{"formula": "CoIr2Zn", "space_group": "R3m", "property": "magnetic ground state among collinear orders", "method": {"name": "r²SCAN", "program": "dft", "known_error": "On metals of V to Ni other than oxides and halides in our tests, it told rightly whether a magnet has a net moment or is an antiferromagnet in 82 of 96, made strong magnets' net moments 14% too large on average, and gave moments to 13 of 22 that have no magnetic order. Its competing phases and elements may have used any of our builds. Put on one zero, their energies agreed within 0.13 meV per atom in nine of ten, but about one magnetic run in fifty ended in another state."}, "notes": ["The moments are spins alone, and a site's is that within a sphere whose radius is about 0.4 of its atom's shortest bond.", "A label such as Ir1 counts that element's sites, in the structure's order.", "The values with spin–orbit coupling rest on a further run, with no atom moved and the spins started along c. All the others leave it out.", "Moments that are too large can reverse the polarisation's sign, as they do in iron.", "r²SCAN puts the magnetic metals Cr, Fe and Co too low in energy beside many of their compounds, so one that has been made can seem unstable, most of all where that element is among its competing phases.", "In our tests r²SCAN made most magnetic metals' net moments too large, a few by over half. A weak moment can be several times too large, and even a large one may not be real."], "caution": "Some of these results are doubtful; see the notes after them.", "structure": {"cell": {"a": 2.709, "c": 25.184}, "sites": [["Co", "3a", 0, 0, 0], ["Ir", "3a", 0, 0, 0.4146], ["Ir", "3a", 0, 0, 0.5852], ["Zn", "3a", 0, 0, 0.1667]], "relaxed_in": "r²SCAN", "starting_structure": "a calculated one from the Alexandria database"}, "values": {"magnetic_order": "ferromagnetic", "kind_of_order_is_decided_in_this_method": true, "net_moment_μB_per_formula_unit": 2.75, "magnetisation_T": 0.6, "site_moments_μB": {"Co": 2.13, "Ir1": 0.39, "Ir2": 0.37}, "spin_polarisation_at_fermi_level_percent": -44, "with_spin_orbit": {"sizes_of_spin_moments_μB": {"Co": 2.11, "Ir": 0.35}, "net_spin_moment_μB_per_formula_unit": 2.66}, "without_it_on_the_same_k_points": {"sizes_of_spin_moments_μB": {"Co": 2.13, "Ir": 0.41}, "net_spin_moment_μB_per_formula_unit": 2.8}, "list_of_orders": [{"order": "parallel spins", "energy_meV_per_magnetic_atom": 0}, {"order": "spins opposed in none of the Co–Co pairs at 2.71 Å, none at 4.69 Å and half at 8.55 Å", "energy_meV_per_magnetic_atom": 35}, {"order": "spins opposed in none of the Co–Co pairs at 2.71 Å, none at 4.69 Å and all at 8.55 Å", "energy_meV_per_magnetic_atom": 52}, {"order": "spins opposed in 1/3 of the Co–Co pairs at 2.71 Å, 2/3 at 4.69 Å and 5/6 at 8.55 Å", "energy_meV_per_magnetic_atom": 167}]}, "ground_state": {"method": "r²SCAN", "program": "dft", "energy_above_hull_meV_per_atom": 36}, "notes_on_the_results": {"notes": ["By their coarse meshes of k-points, the list's energies can be several meV off.", "The polarisation is averaged over about 0.1 eV, and is negative since it favours the minority spin.", "This is the lowest state found from nine collinear starts. The list's distances and energies, per Co, are from rougher runs with fewer k-points, on the structure relaxed from parallel spins. With the two compared states relaxed and with the full k-points, the best other state of short period (spins opposed in none of the pairs at 2.71 Å, none at 4.69 Å and all at 8.55 Å) lies 51 meV per Co higher. An order that turns over less often, as with two layers up and two down, or unevenly, as with one spin in four, lies closer to parallel spins, at +35 meV per Co in the rougher runs, but isn't counted as the best other state. The list leaves out further states, from +171 up."]}}